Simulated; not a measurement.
{"formula": "Sc3Pd5Ag", "space_group": "P6_3/mcm", "property": "plasma frequency and Fermi velocity", "method": {"name": "r²SCAN", "program": "The DFT code and BoltzTraP2 26.3.1", "known_error": "In our tests on 28 metals, its plasma frequencies missed the measured ones by 13% in the median and were mostly too high, most of all in the magnets Fe and FeSn, at 1.7 and 2.6 times the measured."}, "notes": ["BoltzTraP2 interpolated the bands from 952 irreducible k-points. The sums over the Fermi surface are at 300 K, without spin–orbit coupling. The plasma frequency is Drude's, unscreened. All electrons are taken to have one mean free path λ, which isn't calculated. Correlations that make electrons heavier are left out."], "values": {"plasma_frequency_eV": 4.68, "rms_fermi_velocity_1e5_m_per_s": 5.5, "resistivity_times_mean_free_path_1e-16_ohm_m2": 13.0, "lowest_plasma_frequency_eV": 4.57, "highest_plasma_frequency_eV": 4.88, "resistivity_times_mean_free_path_along_best_axis_1e-16_ohm_m2": 12.1, "resistivity_times_mean_free_path_along_worst_axis_1e-16_ohm_m2": 13.5}, "structure": {"cell": {"a": 7.981, "c": 5.518}, "sites": [["Sc", "6g", 0.3566, 0, 0.25], ["Pd", "4d", "1/3", "2/3", 0], ["Pd", "6g", 0.6832, 0, 0.25], ["Ag", "2b", 0, 0, 0]], "relaxed_in": "r²SCAN", "starting_structure": "a calculated one from the Alexandria database"}, "ground_state": {"method": "r²SCAN", "program": "dft", "energy_above_hull_meV_per_atom": 35, "magnetic_order": "none"}, "notes_on_the_results": {"notes": ["The plasma frequency is 4.57 eV in the ab plane and 4.88 along c, with a root mean square of 4.68. On their own k-mesh, these sums have 0.47 states per eV and atom at the Fermi level.", "The resistivity times λ is 13.5 × 10⁻¹⁶ Ω m² in the ab plane and 12.1 along c, with a harmonic mean of 13.0."]}, "run_times": {"this_property": ["r²SCAN single point with band energies, 10 runs (18 atoms, 175 k-points): from 10 s (bands at 35 k-points) to 2.4 min (bands at 320 k-points) on 16 vCPUs, summing to 8.2 min.", "BoltzTraP2, band interpolation and Boltzmann transport, 5 runs (18 atoms): from 3 s (7 bands, 35 irreducible k-points) to 11 s (8 bands, 952 irreducible k-points) on 4 vCPUs (Intel Xeon), summing to 29 s.", "Together these used 2.2 vCPU-hours."]}}